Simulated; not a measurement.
{"property": "hyperfine couplings of a paramagnetic defect, as ESR and ENDOR would see them", "host": "θ-Al₂O₃", "formula": "Al2O3", "defect": "a vacancy of Al", "symbol": "v_Al", "charge": -2, "spin_S": "1/2", "lies_on": "site 1 of Al's 2 kinds (4 O at a mean 1.77 Å in the crystal)", "method": "Every coupling is calculated by DFT, and not measured, in the plane-wave PAW program VASP 6.6.1 (a patched build), with the tensors as in Szász, Hornos, Marsman and Gali (Phys. Rev. B 88, 075202). Each is under its method's name: the screened hybrid HSE06; DD-PBE0, an unscreened hybrid with a share of 1/ε∞ = 0.332 of exact exchange (with ε∞ from r²SCAN in our DFT code); the meta-GGA r²SCAN; or the GGA PBEsol. With less exact exchange a trapped carrier tends to spread further. The cell has 190 sites, on r²SCAN's lattice from our DFT code, with the Γ point alone, a cutoff of 400 eV and the PAW files Al_GW and O. The starting structure and the spin came from an earlier search over sites, shapes and spins, in r²SCAN and HSE06 in our DFT code. HSE06 relaxed it at that spin, aiming at forces under 0.05 eV/Å. Each method was then made self-consistent at that one structure and spin, from HSE06's orbitals. The contact term includes VASP's perturbative term for the core's polarisation at O, which VASP finds with a GGA's potential in every method. It leaves out the frozen core's polarisation at Al. The calculation is scalar-relativistic, with no spin–orbit coupling, and so has no g shift and no orbital term. It has no vibrations either. Nuclear spins, moments and abundances are from EasySpin's table, after Stone (IAEA INDC(NDS)-0658 and 0650).", "lab_check": "For nuclei other than transition-metal guests' own, the method passed its check against 73 measured couplings of 45 centres: HSE06's median error in a coupling's size was 7%, with 65 within 30%. DD-PBE0's was 7%, r²SCAN's 10% and PBEsol's 19%. HSE06's median error in 16 measured quadrupole couplings' sizes was 8%, and 58 of 71 centres had the point group of their source's model. Signs weren't checked, and many of the measured values were read from abstracts or from others' tables. Another 8 measured centres have no finished calculation.", "known_error": "In tests in HSE06 on a few centres, the largest coupling of the atom with the most spin changed by up to 7% in a cell twice as large (5 centres, in SiC, AlN, Si₃N₄ and HfO₂), by up to 3% with a higher cutoff and finer grids (9 centres), and by under 1% when relaxed further (10). In the first two of those tests, weaker couplings changed by up to 11% and 6%. All of those were at the Γ point. For five more centres in smaller cells of InGaZnO₄, In₂O₃ and ZnO, three of them at a mean-value point, the higher cutoff and finer grids changed none by over 4%. In narrower gaps the spin reaches further, and the errors are larger: for Se⁺ in Si, in PBEsol, 512 sites on a mesh changed the nearest Si's coupling by about 20%, and a weaker one by over a factor of two. Each PAW file was tested on a few small radicals or free ions, against all-electron X2C in PySCF in the same functional, with the coupling's operator by our own code. Each isotope below has VASP's error in a for the worst test with s-like spin, and for the worst with pure p or d spin, whose a comes from polarisation alone, where there was such a test. Those errors are percentages of the all-electron HSE06 value, and a positive one lies on the side away from zero. With p or d spin, much of r²SCAN's and PBEsol's difference from HSE06 in a is this error in the core's treatment, so b and the atoms' spins compare the functionals more fairly. The field gradients weren't tested in that way. Quadrupole couplings of B, Zn, Ga, Ge and In may be somewhat off. Searching 61 defects again, with three times the random moves, found a lower state at 7 of their 183 stable charges (4%).", "definitions": "Couplings are for H = S·A·I, with the state's whole spin S, and include the sign of the isotope's magnetic moment. The isotropic part a is the contact term. The axial part b is half of the dipolar principal value of largest size, so an axial tensor has a + 2b along its axis and a − b across it. At g = 2, 28.0 MHz splits a line by 1 mT. Vzz is the electric field gradient's principal value of largest size, and η is |Vxx − Vyy|/|Vzz|. In the methods other than HSE06, b and Vzz are from the principal values whose axes lie nearest to HSE06's. An atom's spin is the net spin, in electrons, of all the space that is nearer to it than to any other atom, so a vacancy's is shared among its neighbours. The parts by angular momentum are those within its PAW sphere, which misses much of a diffuse orbital and can take in some of a neighbour's. Places are in Å from the defect's middle. They and the axes are in the Cartesian frame of the primitive cell below. A small v is a vacancy.", "notes": ["The quadrupole coupling of Al may be somewhat too small, through its PAW file."], "structure_in_HSE06": {"in_words": "One Al lies between the sites, with 6 O at 1.84 to 1.96 Å. One Al lies between the sites, with 6 O at 1.80 to 2.09 Å. A 4-fold site of Al is empty, 1.68 Å from the Al and 4.51 Å from the Al. A 4-fold site of Al is empty, 1.81 Å from the Al and 1.93 Å from the Al. A 4-fold site of Al is empty, 4.39 Å from the Al and 1.57 Å from the Al. Those two atoms are 3.06 Å apart. A host's atom between the sites, with an empty site beside it, has sometimes just swung aside, with its bonds whole.", "atoms_as_element_x_y_z_spin": ["Al 0.54 0.01 -1.40 0.00", "Al -0.21 -0.01 1.56 0.00", "O 0.22 -1.31 0.00 0.00", "O 0.22 1.31 0.00 0.00", "O -1.85 0.00 0.81 0.00", "O 0.89 -1.39 -2.54 0.01", "O 0.88 1.43 -2.54 0.01", "O -0.40 1.43 2.70 0.00", "O -0.40 -1.45 2.70 0.00", "O 1.56 -0.01 2.08 0.00", "O -1.37 0.00 -1.61 0.00", "O -0.58 0.01 -4.76 0.90", "O 2.49 0.01 -1.13 0.00", "O -2.86 -0.01 3.90 0.00"]}, "spin_on_all_atoms_by_element": {"HSE06": {"Al": -0.01, "O": 1.01}, "DD-PBE0": {"Al": -0.01, "O": 1.01}, "r²SCAN": {"Al": -0.01, "O": 1.01}, "PBEsol": {"Al": -0.01, "O": 1.01}}, "isotopes": {"²⁷Al": {"I": "5/2", "γ/2π_MHz/T": 11.103, "Q_barn": 0.1466, "natural_abundance_percent": 100.0, "tests_on_radicals": {"with s-like spin": {"all_electron_a_in_HSE06_MHz": 640, "VASP's_error_percent": {"HSE06": -1, "r²SCAN": -5, "PBEsol": 0}}, "with pure p spin": {"all_electron_a_in_HSE06_MHz": -118, "VASP's_error_percent": {"HSE06": 4, "r²SCAN": 11, "PBEsol": -4}}, "VASP's_error_in_b_in_HSE06_percent": 0}}, "¹⁷O": {"I": "5/2", "γ/2π_MHz/T": -5.774, "Q_barn": -0.0256, "natural_abundance_percent": 0.038, "tests_on_radicals": {"with s-like spin": {"all_electron_a_in_HSE06_MHz": -275, "VASP's_error_percent": {"HSE06": 3, "r²SCAN": 15, "PBEsol": 6}}, "with pure p spin": {"all_electron_a_in_HSE06_MHz": -58.8, "VASP's_error_percent": {"HSE06": 5, "r²SCAN": 69, "PBEsol": 19}}, "VASP's_error_in_b_in_HSE06_percent": 2}}}, "about_the_shells": "No symmetry was imposed on the runs. The approximate point group has those of the crystal's operations that keep the nearby atoms within 0.07 Å (0.2 Å in a flexible network, if its bonds match), and the main spins and their couplings within 15%, in HSE06 or on a mesh if one was run. Spins and tensors are averaged over it, since the supercell and its k-point often have less symmetry than the defect. Where they split like nuclei by more than that, the group found is too low. A shell is the nuclei of one element that lie about as far from the defect's middle and whose principal values match within about 5% of the largest, by symmetry or by chance. Its values are their mean, and its place, neighbours and axis are those of one of them. Only the defect's own atoms, those with the most spin and the most strongly coupled are given, and none that lies nearly as close to the defect's image in the next cell. The values are for one frozen structure, whose spin can be gathered on fewer atoms than ESR finds. A real centre that hops or tunnels between like distortions shows their average, and one on another of the host's sites may differ.", "approximate_point_group": "Cs", "shells": [{"nucleus": "²⁷Al", "count": 1, "role": "the defect's own", "place_Å": "0.54 0.01 -1.40", "from_the_nearest_atom_with_the_most_spin_Å": 3.55, "neighbours": "6 O at 1.84 to 1.96 Å", "spin_on_each_atom": {"HSE06": 0.0, "DD-PBE0": 0.0, "r²SCAN": 0.0, "PBEsol": 0.0}, "isotropic_a_MHz": {"HSE06": -0.36, "DD-PBE0": -0.3, "r²SCAN": -0.79, "PBEsol": -1.97}, "axial_b_MHz": {"HSE06": 0.44, "DD-PBE0": 0.45, "r²SCAN": 0.42, "PBEsol": 0.34}, "principal_values_in_HSE06_MHz": [-0.81, -0.79, 0.52], "axis_of_b_in_HSE06": "0.27 0.00 0.96", "quadrupole_coupling_eQVzz/h_MHz": {"HSE06": 5.17, "DD-PBE0": 5.19, "r²SCAN": 4.92, "PBEsol": 5.05}, "η_in_HSE06": 0.67}, {"nucleus": "²⁷Al", "count": 1, "role": "the defect's own", "place_Å": "-0.21 -0.01 1.56", "from_the_nearest_atom_with_the_most_spin_Å": 6.34, "neighbours": "6 O at 1.80 to 2.09 Å", "spin_on_each_atom": {"HSE06": 0.0, "DD-PBE0": 0.0, "r²SCAN": 0.0, "PBEsol": 0.0}, "isotropic_a_MHz": {"HSE06": -0.04, "DD-PBE0": -0.03, "r²SCAN": -0.16, "PBEsol": -1.24}, "axial_b_MHz": {"HSE06": 0.07, "DD-PBE0": 0.07, "r²SCAN": 0.07, "PBEsol": 0.07}, "principal_values_in_HSE06_MHz": [-0.12, -0.11, 0.1], "axis_of_b_in_HSE06": "0.00 0.00 1.00", "quadrupole_coupling_eQVzz/h_MHz": {"HSE06": -12.1, "DD-PBE0": -12.2, "r²SCAN": -11.6, "PBEsol": -11.6}, "η_in_HSE06": 0.53}, {"nucleus": "¹⁷O", "count": 1, "role": "the one with the most spin in HSE06", "place_Å": "-0.58 0.01 -4.76", "neighbours": "2 Al at 1.89 to 1.90 Å", "spin_on_each_atom": {"HSE06": 0.901, "DD-PBE0": 0.919, "r²SCAN": 0.858, "PBEsol": 0.719}, "spin_in_its_sphere_in_HSE06": {"s": 0.013, "p": 0.712}, "isotropic_a_MHz": {"HSE06": -47.9, "DD-PBE0": -53.5, "r²SCAN": -102, "PBEsol": -28.7}, "core's_part_of_a_in_HSE06_MHz": 112, "axial_b_MHz": {"HSE06": -133, "DD-PBE0": -135, "r²SCAN": -129, "PBEsol": -106}, "principal_values_in_HSE06_MHz": [-314, 85.9, 84.9], "axis_of_b_in_HSE06": "0.83 0.00 0.55", "quadrupole_coupling_eQVzz/h_MHz": {"HSE06": -15.5, "DD-PBE0": -15.8, "r²SCAN": -14.7, "PBEsol": -11.7}, "η_in_HSE06": 0.24}, {"nucleus": "²⁷Al", "count": 2, "place_Å": "-0.17 -1.49 -5.85", "from_the_nearest_atom_with_the_most_spin_Å": 1.9, "neighbours": "6 O at 1.85 to 2.02 Å", "spin_on_each_atom": {"HSE06": -0.005, "DD-PBE0": -0.005, "r²SCAN": -0.006, "PBEsol": -0.004}, "spin_in_its_sphere_in_HSE06": {"s": -0.003, "p": -0.005, "d": -0.001}, "isotropic_a_MHz": {"HSE06": -24.3, "DD-PBE0": -24.6, "r²SCAN": -24.6, "PBEsol": -22.6}, "axial_b_MHz": {"HSE06": 1.19, "DD-PBE0": 1.19, "r²SCAN": 1.02, "PBEsol": 0.95}, "principal_values_in_HSE06_MHz": [-25.6, -25.4, -21.9], "axis_of_b_in_HSE06": "-0.25 0.81 0.53", "quadrupole_coupling_eQVzz/h_MHz": {"HSE06": 3.58, "DD-PBE0": 3.61, "r²SCAN": 3.39, "PBEsol": 3.63}, "η_in_HSE06": 0.36}, {"nucleus": "¹⁷O", "count": 2, "place_Å": "-2.02 -1.44 -6.41", "from_the_nearest_atom_with_the_most_spin_Å": 2.62, "neighbours": "4 Al at 1.80 to 2.07 Å", "spin_on_each_atom": {"HSE06": 0.03, "DD-PBE0": 0.027, "r²SCAN": 0.036, "PBEsol": 0.042}, "spin_in_its_sphere_in_HSE06": {"s": 0.001, "p": 0.027}, "isotropic_a_MHz": {"HSE06": -7.03, "DD-PBE0": -7.64, "r²SCAN": -8.55, "PBEsol": -4.65}, "core's_part_of_a_in_HSE06_MHz": 4.48, "axial_b_MHz": {"HSE06": -5.82, "DD-PBE0": -5.27, "r²SCAN": -6.84, "PBEsol": -7.25}, "principal_values_in_HSE06_MHz": [-18.7, -1.24, -1.19], "axis_of_b_in_HSE06": "0.49 0.56 0.67", "quadrupole_coupling_eQVzz/h_MHz": {"HSE06": -0.95, "DD-PBE0": -0.96, "r²SCAN": -0.88, "PBEsol": -0.87}, "η_in_HSE06": 0.65}, {"nucleus": "²⁷Al", "count": 2, "place_Å": "-3.32 -1.46 -5.17", "from_the_nearest_atom_with_the_most_spin_Å": 3.13, "neighbours": "4 O at 1.75 to 1.80 Å", "spin_on_each_atom": {"HSE06": -0.001, "DD-PBE0": -0.001, "r²SCAN": -0.001, "PBEsol": -0.001}, "isotropic_a_MHz": {"HSE06": -1.12, "DD-PBE0": -1.1, "r²SCAN": -1.22, "PBEsol": -1.45}, "axial_b_MHz": {"HSE06": 0.57, "DD-PBE0": 0.58, "r²SCAN": 0.56, "PBEsol": 0.49}, "principal_values_in_HSE06_MHz": [-1.73, -1.67, 0.03], "axis_of_b_in_HSE06": "0.87 0.48 0.08", "quadrupole_coupling_eQVzz/h_MHz": {"HSE06": 5.73, "DD-PBE0": 5.75, "r²SCAN": 5.5, "PBEsol": 5.62}, "η_in_HSE06": 0.34}, {"nucleus": "²⁷Al", "count": 2, "place_Å": "2.57 -2.90 -5.18", "from_the_nearest_atom_with_the_most_spin_Å": 4.31, "neighbours": "4 O at 1.75 to 1.77 Å", "spin_on_each_atom": {"HSE06": 0.001, "DD-PBE0": 0.0, "r²SCAN": 0.001, "PBEsol": 0.001}, "isotropic_a_MHz": {"HSE06": 0.72, "DD-PBE0": 0.69, "r²SCAN": 0.78, "PBEsol": 1.05}, "axial_b_MHz": {"HSE06": 0.36, "DD-PBE0": 0.34, "r²SCAN": 0.38, "PBEsol": 0.35}, "principal_values_in_HSE06_MHz": [1.44, 0.39, 0.33], "axis_of_b_in_HSE06": "-0.63 0.77 -0.08", "quadrupole_coupling_eQVzz/h_MHz": {"HSE06": 5.52, "DD-PBE0": 5.54, "r²SCAN": 5.29, "PBEsol": 5.46}, "η_in_HSE06": 0.93}, {"nucleus": "²⁷Al", "count": 1, "place_Å": "2.57 0.03 -5.20", "from_the_nearest_atom_with_the_most_spin_Å": 3.18, "neighbours": "4 O at 1.73 to 1.77 Å", "spin_on_each_atom": {"HSE06": -0.001, "DD-PBE0": -0.001, "r²SCAN": -0.001, "PBEsol": 0.0}, "isotropic_a_MHz": {"HSE06": -0.48, "DD-PBE0": -0.47, "r²SCAN": -0.57, "PBEsol": -1.09}, "axial_b_MHz": {"HSE06": 0.6, "DD-PBE0": 0.61, "r²SCAN": 0.58, "PBEsol": 0.49}, "principal_values_in_HSE06_MHz": [-1.11, -1.06, 0.72], "axis_of_b_in_HSE06": "0.99 0.00 -0.16", "quadrupole_coupling_eQVzz/h_MHz": {"HSE06": -5.65, "DD-PBE0": -5.67, "r²SCAN": -5.46, "PBEsol": -5.43}, "η_in_HSE06": 0.62}], "agreement_between_methods": {"about": "Each is against HSE06. The overlap is 1 − Σ|s − s′|/Σ(|s| + |s′|) over all atoms, and is 1 where their spins are the same. The counts and the mean are over the shells above that have a principal value of 5 MHz or more in HSE06, and the mean is of the changes' sizes, in the principal value whose axis lies nearest to that of HSE06's largest.", "DD-PBE0": {"overlap_of_the_atoms'_spins": 0.98, "shells_with_the_same_sign_of_a": "3 of 3", "same_strongest_shell": true, "mean_change_in_the_largest_principal_value_percent": 2}, "r²SCAN": {"overlap_of_the_atoms'_spins": 0.96, "shells_with_the_same_sign_of_a": "3 of 3", "same_strongest_shell": true, "mean_change_in_the_largest_principal_value_percent": 11}, "PBEsol": {"overlap_of_the_atoms'_spins": 0.82, "shells_with_the_same_sign_of_a": "3 of 3", "same_strongest_shell": true, "mean_change_in_the_largest_principal_value_percent": 12}}, "host_crystal": {"space_group": "C2/m", "primitive_cell_Å": ["0.0000 2.9100 0.0000", "-1.3533 0.0000 5.4554", "5.9045 -1.4550 -0.0128"], "supercell_matrix": [[4, -1, 0], [1, -1, -2], [3, 2, 1]], "nearest_image_Å": 12.9}, "run_times": ["a rough start in PBEsol or PBEsol+U, an HSE06 relaxation, and the couplings in HSE06 and then in the three other methods, in VASP (189 atoms): 6,037 s on 16 vCPUs (AMD EPYC)."]}